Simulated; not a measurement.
{"formula": "NaZnHP2O7", "space_group": "P-1", "property": "electric field gradients and quadrupole couplings", "method": {"name": "r²SCAN", "program": "dft", "known_error": "In our tests on 74 crystals, 83 quadrupole couplings of various elements lay typically 10% from the measured ones, and within 25% four times in five, though small ones can be far off."}, "notes": ["The gradients are for atoms at rest. Vzz is the tensor's principal value of largest size. A coupling is the size of eQVzz/h, for the isotope's tabulated quadrupole moment Q (Stone, IAEA, INDC(NDS)-0833, 2021). A site's number counts its element's sites in the structure's order.", "Our tests had no ²H. Where water or a CH₃, NH₃ or NH₄ group turns, a measured coupling is an average, and can be far smaller.", "The remaining notes are on the crystal's structure and ground state.", "The gap in r²SCAN is typically 20 to 30% too narrow, by our tests."], "caution": "Some of these results are doubtful; see the notes after them.", "values": {"sites": {"Na": {"Vzz_1e21_V_per_m2": 1.01, "asymmetry": 0.53, "Vzz_axis": "at 87° to its shortest bond (to O)", "isotope": "23Na", "quadrupole_coupling_size_MHz": 2.55, "highest_NQR_line_MHz": 1.33}, "Zn": {"Vzz_1e21_V_per_m2": 2.17, "asymmetry": 0.57, "isotope": "67Zn", "quadrupole_coupling_size_MHz": 6.39, "highest_NQR_line_MHz": 1.81}, "H": {"Vzz_1e21_V_per_m2": 1.5, "asymmetry": 0.22, "isotope": "2H", "quadrupole_coupling_size_MHz": 0.103, "highest_NQR_line_MHz": 0.083}, "P1": {"Vzz_1e21_V_per_m2": 5.71, "asymmetry": 0.38}, "P2": {"Vzz_1e21_V_per_m2": -5.19, "asymmetry": 0.95}, "O1": {"Vzz_1e21_V_per_m2": 8.49, "asymmetry": 0.32, "isotope": "17O", "quadrupole_coupling_size_MHz": 5.26, "highest_NQR_line_MHz": 1.55}, "O2": {"Vzz_1e21_V_per_m2": 8.36, "asymmetry": 0.58, "isotope": "17O", "quadrupole_coupling_size_MHz": 5.18, "highest_NQR_line_MHz": 1.47}, "O3": {"Vzz_1e21_V_per_m2": 8.9, "asymmetry": 0.35, "isotope": "17O", "quadrupole_coupling_size_MHz": 5.51, "highest_NQR_line_MHz": 1.62}, "O4": {"Vzz_1e21_V_per_m2": 10.5, "asymmetry": 0.89, "isotope": "17O", "quadrupole_coupling_size_MHz": 6.52, "highest_NQR_line_MHz": 1.76}, "O5": {"Vzz_1e21_V_per_m2": 9.14, "asymmetry": 0.22, "isotope": "17O", "quadrupole_coupling_size_MHz": 5.66, "highest_NQR_line_MHz": 1.68}, "O6": {"Vzz_1e21_V_per_m2": 8.96, "asymmetry": 0.45, "isotope": "17O", "quadrupole_coupling_size_MHz": 5.55, "highest_NQR_line_MHz": 1.61}, "O7": {"Vzz_1e21_V_per_m2": 13.7, "asymmetry": 0.35, "isotope": "17O", "quadrupole_coupling_size_MHz": 8.45, "highest_NQR_line_MHz": 2.48}}}, "structure": {"cell": {"a": 6.523, "b": 6.484, "c": 6.687, "alpha": 83.99, "beta": 66.47, "gamma": 87.5}, "sites": [["Na", "2i", 0.1885, 0.3411, 0.261], ["Zn", "2i", 0.2177, 0.8527, 0.8768], ["H", "2i", 0.0773, 0.7145, 0.2973], ["P", "2i", 0.2384, 0.3588, 0.7804], ["P", "2i", 0.3353, 0.8785, 0.3647], ["O", "2i", 0.1171, 0.4098, 0.6291], ["O", "2i", 0.1352, 0.1698, 0.9459], ["O", "2i", 0.1626, 0.8825, 0.5948], ["O", "2i", 0.2292, 0.7944, 0.2162], ["O", "2i", 0.2648, 0.5372, 0.8968], ["O", "2i", 0.452, 0.0794, 0.2522], ["O", "2i", 0.4851, 0.2906, 0.6223]], "relaxed_in": "r²SCAN", "starting_structure": "a calculated one from the Materials Project"}, "ground_state": {"method": "r²SCAN", "program": "dft", "energy_above_hull_meV_per_atom": 0, "magnetic_order": "none"}, "notes_on_the_results": {"notes": ["Where the asymmetry is near 1, Vzz's sign and axis say little."]}, "run_times": {"this_property": ["r²SCAN single point with electric field gradients (24 atoms, 150 k-points): 14 s on 16 vCPUs (AMD EPYC)."]}}